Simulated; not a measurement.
{"material": "amorphous Si₈₂Ca₁₈ oxynitride with 62% N", "family": "silicate glasses and oxynitrides", "design": {"base": "Si", "second": "Ca", "second_percent": 18, "third": null, "third_percent": 0, "fourth": null, "fourth_percent": 0, "nitrogen": 62}, "nominal_atomic_percent": {"Ca": 7.53, "N": 36.05, "O": 22.1, "Si": 34.32}, "method": "One cell of this glass, which learned potentials quenched from the melt and DFT then relaxed. One cell's values scatter about the glass's. Springs kept the hot anions from pairing. So fast a quench leaves more disorder than a real glass has, and the composition may really crystallise or unmix. VASP then calculated the cells in r²SCAN+rVV10 at one k-point, without spin. A cell counts as relaxed if no force is over 0.15 eV/Å. A learned potential proposes how the ions follow a strain or a field, and directions in which it slides are pinned. That can leave one cell's modulus a fifth too high. The moduli are Voigt's averages, an upper bound. Neighbours are counted within 1.32 times the cation's usual distance to its three nearest anions, and their means are over the cations. The mean bond length averages each kind of bond's median. The formation energy is from the elements' crystals and molecules, whose runs had their own cutoff and k-meshes, with no correction. The electrons' responses are plain r²SCAN's. The spectrum is of independent electrons on a finer mesh, with the empty bands raised by HSE06's shift. Tauc's line is fitted where α is 30,000 to 200,000 per cm, and no gap is given where it ends well below the cells' lowest transitions. The index is at 633 nm, from ε∞ in a finite field, with that spectrum's dispersion.", "check_against_measurements": {"summary": "Against measurements on dense films and bulk glasses of oxides and oxynitrides, this method's mean error, and its root-mean-square error in a change, were: density 1% low and 5% (45 cases); Young's modulus 18% low and 21% (29 cases); index 1% high and 3% (34 cases); dielectric constant κ 3% low and 37% (76 cases); Tauc gap 13% low and 23% (31 cases, and 1 with no value). Over amorphous materials of all sorts, they were 1% high and 2% for 50 bond lengths, and 1% high and 13% for 53 coordination numbers. No formation energy or thermal conductivity was compared.", "properties": {"density": {"bar": "met", "least_change_taken_as_resolved": "12%"}, "Young's modulus": {"bar": "missed, with an error in a change of 21% (23% among films), against a bar of 11% and 64% for predicting no change", "least_change_taken_as_resolved": "26%"}, "refractive index": {"bar": "missed, with an error in a change of 4.1% among films, against a bar of 3.5% and 19% for predicting no change", "least_change_taken_as_resolved": "7%"}, "dielectric constant κ": {"bar": "missed, with an error in a change of 37% (45% among films), against a bar of 15% and 90% for predicting no change", "least_change_taken_as_resolved": "45%"}, "Tauc gap": {"bar": "missed, with an error in a change of 23%, against a bar of 9% and 39% for predicting no change", "least_change_taken_as_resolved": "26%"}, "mean bond length": {"bar": "missed, with an error in a change of 2.7% among films, against a bar of 2% and 22% for predicting no change", "least_change_taken_as_resolved": "4%"}, "mean coordination number": {"bar": "missed, with an error in a change of 13% (15% among films), against a bar of 10% and 69% for predicting no change", "least_change_taken_as_resolved": "17%"}}}, "atoms_in_the_cell": {"Ca": 7, "N": 36, "O": 21, "Si": 34}, "density_g_per_cm3": 2.812, "youngs_modulus_gpa": 149.805, "mean_coordination": 4.439, "mean_bond_length_angstrom": 1.93, "formation_energy_ev_per_atom": -1.795, "static_dielectric_constant": 9.126, "refractive_index": 1.852, "tauc_gap_ev": 5.104, "bulk_modulus_gpa": 99.118, "shear_modulus_gpa": 60.013, "electronic_dielectric_constant": 3.346, "hse06_gap_between_levels_at_gamma_ev": 4.273, "failures": [], "structure_from_the_learned_potential": {"cubic_cell_side_angstrom": 10.719, "positions_angstrom": {"Ca": [[9.261, 0.339, 9.047], [6.762, 9.56, 0.569], [3.395, 3.564, 8.099], [9.801, 1.135, 5.095], [1.251, 9.205, 2.454], [10.631, 5.143, 3.462], [6.907, 5.778, 2.212]], "N": [[1.169, 2.097, 3.856], [2.614, 0.917, 6.064], [3.908, 5.893, 5.875], [8.033, 7.941, 2.08], [2.335, 9.973, 10.719], [4.643, 6.696, 3.235], [7.426, 3.865, 8.573], [8.035, 3.998, 6.212], [9.637, 2.254, 7.82], [5.24, 3.026, 10.376], [8.1, 3.974, 3.438], [1.54, 7.534, 9.695], [0.211, 3.342, 1.304], [6.808, 6.012, 4.827], [4.187, 6.21, 9.145], [5.747, 8.089, 5.499], [2.102, 5.726, 7.927], [0.387, 9.888, 5.392], [6.518, 5.531, 10.637], [7.487, 1.197, 6.651], [8.975, 7.62, 9.861], [5.061, 10.387, 7.001], [7.76, 6.763, 7.325], [7.933, 3.292, 0.756], [3.914, 1.51, 8.688], [8.555, 8.419, 5.071], [4.501, 4.163, 2.105], [2.627, 4.601, 10.565], [10.049, 5.02, 7.697], [5.01, 0.311, 0.439], [2.306, 9.968, 7.8], [9.368, 5.668, 1.445], [3.657, 9.335, 2.3], [2.522, 2.372, 1.009], [0.038, 7.56, 6.842], [2.29, 5.03, 3.551]], "O": [[9.846, 4.232, 9.942], [6.365, 7.959, 9.374], [7.73, 9.476, 7.952], [5.193, 7.701, 0.726], [0.392, 0.692, 1.696], [9.558, 9.929, 3.012], [8.744, 0.01, 0.514], [3.139, 9.141, 5.375], [5.653, 3.723, 4.602], [6.537, 0.737, 9.116], [0.147, 9.52, 9.3], [3.013, 6.65, 1.468], [10.533, 8.086, 0.938], [1.111, 3.021, 9.167], [8.795, 1.533, 2.73], [3.865, 1.994, 3.813], [1.01, 5.363, 5.638], [6.219, 2.118, 2.595], [4.011, 8.035, 7.482], [2.798, 3.454, 5.768], [10.47, 7.685, 3.814]], "Si": [[4.13, 7.795, 1.988], [10.657, 8.054, 9.995], [3.616, 6.501, 7.487], [9.46, 4.154, 0.761], [3.655, 10.248, 0.881], [7.719, 2.738, 2.376], [6.783, 3.932, 10.222], [3.548, 0.46, 7.498], [1.164, 2.124, 2.177], [9.509, 0.362, 1.849], [8.289, 5.096, 7.534], [6.636, 0.098, 7.556], [5.122, 1.345, 9.836], [2.506, 6.089, 9.632], [8.022, 2.637, 7.332], [1.441, 3.369, 0.051], [1.845, 9.342, 9.293], [3.868, 3.496, 0.649], [3.508, 5.514, 2.597], [10.328, 8.375, 5.502], [5.029, 2.962, 3.303], [5.163, 6.603, 4.842], [7.341, 7.406, 5.732], [7.802, 7.919, 8.604], [2.539, 4.974, 5.177], [0.555, 6.028, 7.09], [1.897, 10.04, 6.091], [2.562, 2.073, 4.823], [4.528, 8.969, 6.253], [5.533, 6.724, 10.104], [10.36, 3.553, 8.561], [8.972, 8.43, 3.385], [9.079, 7.21, 0.928], [7.2, 4.327, 4.801]]}}, "structure_relaxed_by_dft": {"cubic_cell_side_angstrom": 10.703, "positions_angstrom": {"Ca": [[9.218, 0.34, 9.018], [6.768, 9.541, 0.557], [3.293, 3.536, 8.111], [9.796, 1.136, 5.124], [1.237, 9.169, 2.508], [10.612, 5.119, 3.465], [6.889, 5.757, 2.204]], "N": [[1.147, 2.103, 3.869], [2.599, 0.91, 6.051], [3.904, 5.886, 5.861], [7.997, 7.912, 2.077], [2.341, 10.013, 10.677], [4.632, 6.679, 3.224], [7.43, 3.854, 8.564], [8.016, 3.992, 6.201], [9.63, 2.249, 7.801], [5.238, 3.023, 10.355], [8.089, 3.961, 3.423], [1.535, 7.544, 9.695], [0.199, 3.322, 1.318], [6.807, 6.005, 4.813], [4.179, 6.221, 9.147], [5.743, 8.085, 5.466], [2.1, 5.734, 7.924], [0.392, 9.865, 5.34], [6.526, 5.534, 10.613], [7.505, 1.182, 6.635], [8.965, 7.61, 9.854], [5.055, 10.38, 6.973], [7.746, 6.75, 7.316], [7.917, 3.282, 0.748], [3.911, 1.507, 8.673], [8.539, 8.411, 5.073], [4.504, 4.154, 2.096], [2.613, 4.593, 10.551], [10.037, 5.017, 7.689], [5.022, 0.314, 0.441], [2.307, 9.938, 7.775], [9.367, 5.655, 1.457], [3.639, 9.327, 2.29], [2.514, 2.374, 1.022], [0.049, 7.564, 6.838], [2.283, 5.022, 3.54]], "O": [[9.855, 4.239, 9.938], [6.362, 7.965, 9.363], [7.724, 9.453, 7.917], [5.193, 7.701, 0.73], [0.404, 0.667, 1.716], [9.528, 9.896, 3.004], [8.739, 10.702, 0.506], [3.127, 9.108, 5.345], [5.644, 3.73, 4.586], [6.535, 0.733, 9.088], [0.14, 9.527, 9.293], [3.0, 6.644, 1.454], [10.52, 8.078, 0.956], [1.111, 3.003, 9.161], [8.792, 1.532, 2.719], [3.844, 1.999, 3.809], [1.006, 5.355, 5.633], [6.208, 2.096, 2.598], [4.04, 8.02, 7.456], [2.781, 3.45, 5.773], [10.444, 7.65, 3.808]], "Si": [[4.121, 7.788, 1.986], [10.638, 8.06, 9.992], [3.619, 6.493, 7.48], [9.443, 4.144, 0.768], [3.664, 10.227, 0.865], [7.702, 2.725, 2.366], [6.774, 3.928, 10.2], [3.537, 0.458, 7.482], [1.163, 2.111, 2.187], [9.499, 0.35, 1.849], [8.278, 5.087, 7.526], [6.627, 0.093, 7.527], [5.122, 1.343, 9.816], [2.503, 6.1, 9.636], [8.014, 2.632, 7.312], [1.427, 3.366, 0.067], [1.841, 9.343, 9.278], [3.862, 3.483, 0.643], [3.499, 5.499, 2.579], [10.311, 8.356, 5.488], [5.019, 2.956, 3.294], [5.16, 6.592, 4.828], [7.327, 7.399, 5.724], [7.799, 7.907, 8.589], [2.536, 4.971, 5.168], [0.555, 6.028, 7.083], [1.89, 10.012, 6.071], [2.546, 2.074, 4.825], [4.525, 8.964, 6.22], [5.532, 6.728, 10.091], [10.343, 3.55, 8.55], [8.935, 8.401, 3.384], [9.065, 7.194, 0.942], [7.197, 4.323, 4.787]]}}, "run_times": ["melt and quench on the learned potential PET-MAD-S 1.6 (with VASP's single points, to correct its pressure), 6 runs (98 to 101 atoms): 5,911 to 6,478 s each on 4 vCPUs (AMD EPYC).", "r²SCAN+rVV10 relaxation in VASP, 6 runs (98 to 101 atoms): 222 to 504 s each on 16 vCPUs (AMD EPYC, Intel Xeon).", "r²SCAN response to a field in VASP, 4 runs (98 to 101 atoms): 509 to 1,119 s each on 16 vCPUs (AMD EPYC, Intel Xeon).", "r²SCAN+rVV10 force constants in VASP, 4 runs (98 to 101 atoms): 393 to 934 s each on 16 vCPUs (AMD EPYC, Intel Xeon).", "r²SCAN+rVV10 elastic constants in VASP, 6 runs (98 to 101 atoms): 667 to 883 s each on 16 vCPUs (AMD EPYC, Intel Xeon).", "HSE06 levels in VASP, 4 runs (98 to 101 atoms): 98 to 161 s each on 16 vCPUs (AMD EPYC, Intel Xeon).", "r²SCAN optical spectrum in VASP, 4 runs (98 to 101 atoms): 424 to 709 s each on 16 vCPUs (AMD EPYC, Intel Xeon)."]}